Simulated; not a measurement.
{"formula": "MnFe3(PO4)4", "space_group": "Pc", "property": "magnetic ground state among collinear orders", "method": {"name": "r²SCAN+U (U = 1.7 eV on Mn and 2.5 eV on Fe)", "program": "dft", "known_error": "On oxides and halides with a U in our tests, it told rightly whether a magnet has a net moment or is an antiferromagnet in 158 of 184, missed measured ordered moments by 0.3 μB on average, and gave an order to 10 of 11 that really have none. Its competing phases and elements may have used any of our builds. Put on one zero, their energies agreed within 0.13 meV per atom in nine of ten, but about one magnetic run in fifty ended in another state."}, "notes": ["The moments are spins alone, and a site's is that within a sphere whose radius is about 0.4 of its atom's shortest bond.", "A label such as Fe1 counts that element's sites, in the structure's order.", "In our tests on oxides, the gap in r²SCAN with a U missed measured ones by 0.5 eV on average, and was about as often too wide as too narrow."], "caution": "Some of these results are doubtful; see the notes after them.", "structure": {"cell": {"a": 7.572, "b": 9.8, "c": 7.562, "beta": 101.16}, "sites": [["Mn", "2a", 0.0093, 0.0339, 0.009], ["Fe", "2a", 0.2013, 0.4759, 0.6955], ["Fe", "2a", 0.5038, 0.025, 0.492], ["Fe", "2a", 0.7018, 0.4752, 0.1974], ["P", "2a", 0.2745, 0.1525, 0.7664], ["P", "2a", 0.4248, 0.3447, 0.4199], ["P", "2a", 0.7751, 0.1556, 0.2721], ["P", "2a", 0.9261, 0.343, 0.921], ["O", "2a", 0.0813, 0.3671, 0.0766], ["O", "2a", 0.1159, 0.1265, 0.612], ["O", "2a", 0.249, 0.0811, 0.9437], ["O", "2a", 0.25, 0.4214, 0.4477], ["O", "2a", 0.3012, 0.3046, 0.7916], ["O", "2a", 0.3912, 0.1937, 0.39], ["O", "2a", 0.4499, 0.0795, 0.7377], ["O", "2a", 0.4537, 0.4193, 0.2441], ["O", "2a", 0.5805, 0.3696, 0.5749], ["O", "2a", 0.621, 0.1318, 0.1141], ["O", "2a", 0.7424, 0.0838, 0.4464], ["O", "2a", 0.7503, 0.4165, 0.9491], ["O", "2a", 0.8053, 0.3081, 0.3015], ["O", "2a", 0.8969, 0.19, 0.8908], ["O", "2a", 0.9512, 0.0832, 0.2437], ["O", "2a", 0.9539, 0.4168, 0.7449]], "relaxed_in": "r²SCAN+U (U = 1.7 eV on Mn and 2.5 eV on Fe)", "starting_structure": "a calculated one from the Materials Project"}, "values": {"magnetic_order": "antiferromagnetic", "kind_of_order_is_decided_in_this_method": true, "net_moment_μB_per_formula_unit": 0.0, "site_moments_μB": {"Mn": [3.3, -3.3], "Fe1": [3.97, -3.97], "Fe2": [3.97, -3.97], "Fe3": [3.97, -3.97], "O1": [0.09, -0.09], "O3": [0.04, -0.04], "O5": [0.07, -0.07], "O6": [0.08, -0.08], "O9": [0.09, -0.09], "O10": [0.09, -0.09], "O11": [0.05, -0.05], "O13": [0.09, -0.09]}, "list_of_orders": [{"order": "the ground state's order (spins opposed in all of the Fe1–Fe1 pairs at 3.82 Å, all of the Fe2–Fe2 pairs at 3.82 Å, all of the Fe2–Mn pairs at 3.82 Å and none of the Fe1–Mn pairs at 5.13 Å)", "energy_meV_per_magnetic_atom": -41}, {"order": "spins opposed in all of the Fe1–Fe1 pairs at 3.82 Å, all of the Fe2–Fe2 pairs at 3.82 Å, all of the Fe2–Mn pairs at 3.82 Å and all of the Fe1–Mn pairs at 5.13 Å", "energy_meV_per_magnetic_atom": -40}, {"order": "spins opposed in all of the Fe1–Fe1 pairs at 3.82 Å, none of the Fe2–Fe2 pairs at 3.82 Å, all of the Fe2–Mn pairs at 3.82 Å and all of the Fe1–Mn pairs at 5.13 Å", "energy_meV_per_magnetic_atom": -39}, {"order": "Fe opposed to Mn (spins opposed in none of the Fe1–Fe1 pairs at 3.82 Å, none of the Fe2–Fe2 pairs at 3.82 Å, all of the Fe2–Mn pairs at 3.82 Å and all of the Fe1–Mn pairs at 5.13 Å)", "energy_meV_per_magnetic_atom": -11.0}, {"order": "parallel spins", "energy_meV_per_magnetic_atom": 0}]}, "ground_state": {"method": "r²SCAN+U", "program": "dft", "energy_above_hull_meV_per_atom": 7}, "notes_on_the_results": {"notes": ["By their coarse meshes of k-points, the list's energies can be several meV off.", "Spins are opposed in all of the Fe1–Fe1 pairs at 3.81 Å and in all of the Fe3–Fe3 pairs at 3.81 Å. The spins form alternating (1 0 −1) layers, 2.9 Å apart.", "This is the lowest state found from 52 collinear starts. The list's distances and energies, per Mn or Fe atom, are from rougher runs with fewer k-points, on the structure relaxed from parallel spins. With the two compared states relaxed and with the full k-points, this state lies 42 meV per Mn or Fe atom below parallel spins. The list leaves out further states, from −38 up.", "The electrons with a U may settle in several states, and this is the lowest that a search found in this cell."]}}